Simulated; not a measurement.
{"material": "amorphous SiO₂/largely crystalline HfO₂ with an oxide layer of Ga, at 3.6×10¹⁴ cations/cm²", "family": "thinner and thicker dipole layers between amorphous silica and largely crystalline hafnia", "design": {"dopant": "Ga", "codopant": null, "share": 50, "cations": 4}, "added_cations_1e14_per_cm2": {"Ga": 3.63}, "method": "Learned potentials made this structure. NEP89 quenched the two films, and PET-MAD relaxed them, and then, with every mass set to 25 u, melted the middle of the stack at 5000 K, held it at 3200 K for 4.5 ps, cooled it to 1400 K in 9 ps and then to 100 K, and relaxed it. r²SCAN at 500 eV (PAW, Γ point, dipole correction) then relaxed it for up to 12 steps, towards 0.12 eV/Å. Atoms tagged 0 stayed where the potentials put them, and those tagged 2 moved as one body. The undoped stacks' and crystalline oxides' values were calculated beforehand in the DFT code, with the same PAW files. A threshold shift is the vacuum step of a blank, which is the same stack with a layer of HfO₂, less this stack's. The blank's layer has as many cations as this one. What HSE06 adds to the blank is taken from a blank with eight. No cell was tested for whether bonds still join the silica to the hafnia.", "check_against_measurements": "At this dose the method failed its check. With La, Al and Y, mean shifts from the blank were 0.165 V off, where predicting no shift gives 0.166, though the three came out in the measured order. From the stack with no layer, which wasn't the check's zero, they were 0.05 V off. The measured values were interpolated or scaled from other doses, and the other elements and quantities are unchecked at this one. No measured shift was compared for Ga.", "limits": "There is no silicon channel, gate metal or fixed charge, and the layer was put at the interface by hand. The potentials have no explicit long-range electrostatics. PET-MAD's energies favour large dipoles more than r²SCAN's do, so it probably exaggerates differences between layers. The slab's free faces can set its gap. The melt's height is fixed by an assumed volume for each oxide, which the added thickness mostly repeats.", "note": "This is one small glass. Its step scatters from glass to glass by 0.6 to 1.2 V, depending on the layer, so only the mean of many is a prediction. A state's shares are as the DFT code divides it among the atoms, and another division would give other shares.", "zero_of_the_shifts": "The blank only adds HfO₂ to HfO₂, which should shift nothing, yet its vacuum step lies 0.21 ± 0.05 V from that of the stack with no layer, for an unknown cause. So the zero of these shifts is unsure by about that much, and those from the blank were mostly more negative than the measured ones.", "threshold_shift_of_all_cells_V": {"mean": 0.1, "standard_error": 0.074, "cells": 126, "mean_from_the_stack_with_no_layer": 0.311}, "r2SCAN": {"vacuum_step_hafnia_less_silica_eV": -1.996, "slab_gap_eV": 3.988, "highest_filled_state_shares": {"Si": 0.0, "O": 0.95, "Hf": 0.02, "Ga": 0.02}, "lowest_empty_state_shares": {"Si": 0.0, "O": 0.41, "Hf": 0.57, "Ga": 0.02}, "threshold_shift_V": 0.304, "largest_force_left_eV_per_angstrom": 0.108, "dopants": {"Ga": {"effective_coordination_number": 4.1, "oxygen_bond_angstrom": 1.878, "share_of_its_oxygens_on_Si": 0.31, "share_of_its_oxygens_on_Hf": 0.69}}, "Si_O_Si_bridges": 43, "oxygens_on_one_Si": 10, "O_O_bonds": 0}, "structure_from_the_learned_potentials": {"cell_angstrom": [10.5, 10.5, 28.0], "elements": "Si Si O O O Si O Si Si O O Si O O Si O O O O O O Si O O Si Si Si Si O O O Si O O O O Si O Si O O O O O Si O O O Si O O Si O Si O O Si O O O Si O Si O O O O O Si O Si O Hf O Hf O O O O O O O O O Hf Hf Hf Hf O O O O O O O Hf Hf Hf O O O O O Hf Hf O O O O Hf O Hf O O O Hf O Hf Hf O Hf O O Hf O O O O Hf Hf Hf O Hf O O O O O Hf O Hf O O O O O O O Ga Ga Ga O Ga O", "tags": "1101001110111000010010110100001001100010000000110111110001011111001110111111111111212121212221121122212222212222121221221212122121211121211112221111111111", "positions_angstrom": [[6.519, 4.113, 12.497], [5.701, 7.539, 9.675], [6.332, 1.3, 5.363], [4.971, 4.541, 12.655], [5.314, 8.679, 8.571], [4.929, 1.329, 6.217], [4.487, 0.92, 12.382], [8.629, 4.305, 10.62], [2.782, 9.133, 13.788], [9.841, 3.925, 7.09], [7.328, 4.944, 11.367], [8.312, 0.236, 14.293], [10.474, 1.035, 10.958], [1.359, 10.039, 5.61], [8.41, 9.022, 7.557], [3.289, 8.158, 5.79], [5.456, 6.79, 6.586], [9.967, 5.219, 10.761], [3.045, 9.826, 7.803], [9.927, 9.384, 7.128], [4.484, 6.592, 10.177], [8.284, 3.799, 7.552], [2.446, 1.399, 10.623], [9.137, 1.208, 13.3], [10.483, 0.13, 6.255], [8.394, 7.906, 13.175], [7.74, 1.018, 6.138], [6.879, 6.454, 7.281], [4.402, 2.863, 6.297], [0.426, 1.409, 7.125], [2.684, 9.643, 12.213], [3.821, 6.833, 6.569], [3.861, 0.31, 5.527], [6.512, 2.493, 12.235], [9.807, 5.139, 15.512], [8.003, 7.577, 6.952], [0.567, 2.962, 7.516], [3.082, 6.84, 8.047], [1.042, 2.194, 10.532], [7.867, 2.301, 7.124], [8.279, 9.181, 9.149], [9.19, 0.723, 5.384], [6.716, 6.516, 8.9], [3.444, 5.372, 5.943], [4.472, 10.071, 8.576], [1.948, 3.514, 6.942], [6.719, 0.347, 13.875], [4.283, 10.301, 10.13], [2.856, 9.693, 6.172], [1.282, 5.764, 12.722], [8.876, 2.889, 11.338], [3.385, 5.801, 9.261], [7.372, 4.229, 13.878], [9.057, 1.338, 11.686], [8.104, 3.951, 9.144], [0.556, 2.949, 9.134], [3.469, 4.04, 6.892], [9.402, 6.746, 13.693], [7.447, 10.14, 6.919], [8.739, 8.259, 11.64], [5.755, 1.442, 13.177], [3.982, 8.047, 14.004], [1.016, 5.019, 11.321], [1.2, 3.423, 11.57], [3.98, 4.497, 8.397], [5.157, 0.792, 7.75], [2.09, 5.475, 10.163], [7.94, 0.244, 11.175], [3.399, 0.313, 11.363], [7.414, 4.981, 6.856], [7.831, 9.194, 10.681], [6.388, 8.444, 10.836], [7.549, 6.721, 18.464], [9.211, 8.132, 18.959], [7.772, 1.534, 18.473], [0.585, 2.771, 16.89], [9.614, 0.335, 18.319], [5.808, 2.536, 18.856], [7.443, 8.018, 16.813], [2.412, 6.009, 15.622], [0.914, 5.162, 17.687], [9.417, 2.81, 18.989], [2.349, 9.668, 22.628], [5.794, 8.038, 18.994], [2.347, 2.984, 21.103], [2.296, 4.037, 16.651], [5.846, 8.233, 21.108], [9.02, 9.319, 17.101], [4.097, 6.829, 20.622], [7.464, 5.361, 16.8], [9.348, 9.664, 22.633], [7.597, 9.351, 20.816], [2.346, 1.608, 22.575], [3.926, 2.532, 16.826], [8.646, 0.404, 15.843], [4.099, 0.318, 22.2], [0.804, 6.545, 14.464], [9.488, 4.163, 17.272], [2.347, 6.858, 22.578], [0.597, 9.351, 20.812], [0.6, 6.83, 20.621], [8.751, 9.202, 14.058], [0.597, 4.101, 20.81], [5.847, 2.984, 21.103], [7.598, 0.317, 22.201], [2.345, 4.416, 22.629], [7.596, 6.831, 20.622], [7.632, 2.946, 17.061], [4.096, 1.58, 20.619], [7.598, 5.568, 22.201], [0.6, 1.579, 20.617], [9.348, 2.984, 21.102], [9.224, 5.617, 18.644], [5.849, 4.412, 22.632], [4.774, 0.116, 17.061], [4.097, 5.568, 22.204], [7.599, 1.58, 20.618], [7.909, 5.774, 14.854], [0.598, 5.567, 22.2], [9.348, 6.854, 22.576], [0.714, 1.54, 18.5], [4.098, 4.102, 20.815], [2.34, 7.609, 18.897], [9.348, 8.234, 21.107], [7.174, 10.228, 18.015], [4.1, 9.354, 20.811], [9.347, 1.604, 22.571], [5.095, 2.205, 14.496], [2.348, 8.234, 21.106], [3.874, 1.374, 18.529], [0.598, 0.318, 22.199], [2.965, 10.463, 14.711], [4.134, 6.702, 18.544], [10.458, 7.921, 16.696], [5.847, 9.662, 22.637], [2.597, 3.516, 14.763], [9.348, 4.414, 22.63], [2.395, 2.793, 18.98], [5.798, 4.102, 17.304], [2.238, 0.298, 18.306], [0.444, 6.945, 18.399], [5.848, 1.602, 22.57], [7.598, 4.102, 20.813], [5.845, 6.853, 22.578], [4.627, 7.66, 16.818], [3.808, 4.914, 17.739], [5.955, 5.45, 18.772], [1.39, 8.367, 14.131], [4.222, 3.942, 14.179], [4.11, 6.772, 15.271], [5.838, 9.083, 17.343], [5.124, 5.119, 15.416], [4.045, 1.052, 15.589], [7.035, 7.226, 13.736]]}, "structure_after_r2SCAN": {"cell_angstrom": [10.5, 10.5, 28.0], "elements": "Si Si O O O Si O Si Si O O Si O O Si O O O O O O Si O O Si Si Si Si O O O Si O O O O Si O Si O O O O O Si O O O Si O O Si O Si O O Si O O O Si O Si O O O O O Si O Si O Hf O Hf O O O O O O O O O Hf Hf Hf Hf O O O O O O O Hf Hf Hf O O O O O Hf Hf O O O O Hf O Hf O O O Hf O Hf Hf O Hf O O Hf O O O O Hf Hf Hf O Hf O O O O O Hf O Hf O O O O O O O Ga Ga Ga O Ga O", "tags": "1101001110111000010010110100001001100010000000110111110001011111001110111111111111212121212221121122212222212222121221221212122121211121211112221111111111", "positions_angstrom": [[6.462, 4.357, 12.596], [5.708, 7.541, 9.676], [6.332, 1.3, 5.363], [4.94, 4.858, 12.799], [5.314, 8.679, 8.571], [4.929, 1.329, 6.217], [4.494, 1.017, 12.378], [8.561, 4.372, 10.621], [2.682, 9.393, 13.861], [9.841, 3.925, 7.09], [7.297, 5.064, 11.394], [8.22, 0.514, 14.365], [10.43, 1.101, 10.965], [1.359, 10.039, 5.61], [8.41, 9.022, 7.557], [3.289, 8.158, 5.79], [5.456, 6.79, 6.586], [9.915, 5.276, 10.713], [3.045, 9.826, 7.803], [9.927, 9.384, 7.128], [4.485, 6.592, 10.176], [8.284, 3.799, 7.552], [2.448, 1.498, 10.627], [9.063, 1.304, 13.251], [10.483, 0.13, 6.255], [8.353, 8.192, 13.273], [7.74, 1.018, 6.138], [6.879, 6.454, 7.281], [4.402, 2.863, 6.297], [0.426, 1.409, 7.125], [2.622, 9.833, 12.27], [3.821, 6.833, 6.569], [3.861, 0.31, 5.527], [6.378, 2.745, 12.359], [9.8, 5.5, 15.607], [8.003, 7.577, 6.952], [0.567, 2.962, 7.516], [3.082, 6.84, 8.047], [1.018, 2.24, 10.542], [7.867, 2.301, 7.124], [8.279, 9.181, 9.149], [9.19, 0.723, 5.384], [6.716, 6.516, 8.9], [3.444, 5.372, 5.943], [4.472, 10.071, 8.576], [1.948, 3.514, 6.942], [6.618, 0.684, 14.041], [4.249, 10.324, 10.134], [2.856, 9.693, 6.172], [1.229, 5.883, 12.619], [8.794, 2.971, 11.358], [3.389, 5.803, 9.252], [7.329, 4.485, 13.975], [8.99, 1.416, 11.642], [8.104, 3.951, 9.144], [0.556, 2.949, 9.134], [3.469, 4.04, 6.892], [9.392, 7.05, 13.775], [7.447, 10.14, 6.919], [8.731, 8.56, 11.755], [5.608, 1.69, 13.279], [3.943, 8.392, 14.134], [0.962, 5.069, 11.252], [1.13, 3.485, 11.574], [3.98, 4.497, 8.397], [5.157, 0.792, 7.75], [2.067, 5.48, 10.117], [7.834, 0.393, 11.07], [3.399, 0.412, 11.363], [7.414, 4.981, 6.856], [7.792, 9.306, 10.667], [6.406, 8.452, 10.829], [7.444, 7.331, 18.632], [9.055, 8.736, 19.174], [7.618, 2.154, 18.674], [0.483, 3.326, 17.094], [9.436, 0.976, 18.486], [5.648, 3.138, 19.001], [7.302, 8.648, 17.046], [2.323, 6.469, 15.761], [0.814, 5.755, 17.847], [9.294, 3.438, 19.18], [2.203, 10.284, 22.815], [5.628, 8.642, 19.18], [2.201, 3.599, 21.289], [2.193, 4.562, 16.814], [5.7, 8.848, 21.295], [8.888, 9.926, 17.294], [3.951, 7.445, 20.809], [7.401, 5.971, 16.901], [9.202, 10.28, 22.819], [7.451, 9.967, 21.002], [2.2, 2.223, 22.762], [3.661, 2.94, 16.912], [8.623, 0.845, 15.871], [3.953, 0.934, 22.386], [0.818, 6.664, 14.354], [9.437, 4.743, 17.474], [2.201, 7.474, 22.764], [0.451, 9.967, 20.999], [0.454, 7.446, 20.808], [8.571, 9.447, 14.242], [0.451, 4.717, 20.996], [5.701, 3.6, 21.289], [7.452, 0.933, 22.388], [2.199, 5.032, 22.816], [7.45, 7.447, 20.808], [7.533, 3.538, 17.233], [3.95, 2.196, 20.805], [7.452, 6.183, 22.388], [0.454, 2.195, 20.803], [9.202, 3.599, 21.289], [9.116, 6.231, 18.806], [5.703, 5.028, 22.818], [4.517, 0.561, 17.237], [3.951, 6.183, 22.39], [7.453, 2.195, 20.804], [7.901, 6.045, 14.915], [0.452, 6.183, 22.387], [9.202, 7.47, 22.762], [0.578, 2.116, 18.708], [3.952, 4.718, 21.001], [2.228, 8.177, 19.084], [9.202, 8.849, 21.293], [6.971, 10.912, 18.128], [3.954, 9.97, 20.998], [9.201, 2.219, 22.758], [4.809, 2.462, 14.522], [2.202, 8.85, 21.292], [3.725, 1.937, 18.698], [0.452, 0.934, 22.385], [2.789, 10.74, 14.788], [4.004, 7.242, 18.724], [10.368, 8.622, 16.987], [5.701, 10.277, 22.823], [2.44, 4.075, 14.876], [9.202, 5.03, 22.816], [2.27, 3.379, 19.155], [5.736, 4.711, 17.461], [2.082, 0.858, 18.588], [0.328, 7.55, 18.58], [5.702, 2.218, 22.756], [7.452, 4.718, 20.999], [5.699, 7.469, 22.764], [4.546, 8.106, 16.98], [3.718, 5.433, 17.91], [5.868, 6.05, 18.923], [1.326, 8.525, 14.118], [4.126, 4.294, 14.306], [4.035, 7.179, 15.454], [5.694, 9.64, 17.521], [5.02, 5.477, 15.573], [3.779, 1.397, 15.723], [7.011, 7.431, 13.774]]}, "run_times": ["melt and quench of 2 cells with the learned potential PET-MAD, 64 runs (154 atoms): 1,950 to 4,652 s each on 4 vCPUs (AMD EPYC, Intel Xeon).", "r²SCAN relaxation, 128 runs (154 atoms): 86 to 663 s each on 16 vCPUs (AMD EPYC, Intel Xeon).", "HSE06 single point, 4 runs (154 atoms): 330 to 685 s each on 16 vCPUs (AMD EPYC, Intel Xeon)."]}